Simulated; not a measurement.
{"formula": "GeSi7", "space_group": "P-43m", "property": "lattice thermal conductivity", "of": {"temperature_K": 300}, "method": {"name": "the phonons' Boltzmann equation with three-phonon, four-phonon and isotope scattering, and wave-like tunnelling between branches, on forces from r²SCAN", "program": "The DFT code, phono3py 4.13 and FourPhonon 1.3, with our own scripts for the force constants", "known_error": "In our test of r²SCAN near 300 K on 44 crystals that are bonded in three dimensions, it lay typically 13% above single crystals' measured values and 50% above polycrystals', and one in ten was off by a factor of 2."}, "notes": ["Ge and Si are ordered here on sites with like surroundings, over which a real sample may mix them at random. The conductivity is the ordered model's. Scattering by disorder is left out, so the disordered alloy's may be several times lower, above all where it mixes unlike masses.", "The conductivity is a mean over directions, for the perfect lattice as it is at 0 K, whether or not that survives to this temperature.", "The force constants were fitted to the forces in 78 randomly displaced supercells, with Born charges found by perturbation theory with r²SCAN.", "The strongest bonds set the cubic forces' share, which says little of a loosely held atom.", "The carriers' medians are weighted by the heat that each mode carries, and that of the free path needn't be the product of the other two. These medians follow whichever modes still carry the heat, so more scattering can raise them.", "Branches are counted from the lowest at each wavevector.", "The phonons' mesh has 1,331 wavevectors, and a listed mode's share of the heat is that of all its equivalent wavevectors together. The modes nearest Γ also stand for the longer waves that the mesh misses, so their shares, and those of the lowest frequencies, depend on the mesh.", "The grains' walls are taken to scatter every phonon.", "Wavevectors q are in the reciprocal axes of the conventional cell."], "structure": {"cell": {"a": 5.469}, "sites": [["Ge", "1a", 0, 0, 0], ["Si", "3c", 0, 0.5, 0.5], ["Si", "4e", 0.2525, 0.2525, 0.2525]], "relaxed_in": "r²SCAN", "starting_structure": "a calculated one from the Materials Project"}, "values": {"conductivity_W_per_m_K": 69, "isotopically_pure_conductivity_W_per_m_K": 76, "conductivity_in_100_nm_grains_W_per_m_K": 22, "lattice_thermal_diffusivity_mm2_per_s": 42, "isochoric_heat_capacity_MJ_per_m3_K": 1.64, "heat_carriers": {"median_free_path_nm": 330, "median_speed_km_per_s": 4.0, "median_lifetime_ps": 86, "percent_of_heat_capacity_that_carries_half_the_heat": 1.1}, "frequency_below_which_heat_is_carried_cm-1": {"50%": 80, "90%": 201}, "percent_of_heat_by_frequency_cm-1": {"0 to 50": 30, "50 to 100": 34, "100 to 150": 15, "150 to 200": 11, "200 to 250": 5, "250 to 300": 3, "over 300": 2}, "percent_of_heat_by_branch": {"1": 33, "2": 21, "3": 19, "4": 1, "5": 3, "6": 4, "7 to 24": 19}, "modes_that_carry_the_most_heat": [{"branch": 1, "at": "q = (1/11, 1/11, 0)", "equivalent_wavevectors": 12, "frequency_cm-1": 32, "speed_km_per_s": 4.0, "lifetime_ps": 1100, "percent_of_heat": 9.6}, {"branch": 3, "at": "q = (1/11, 0, 0)", "equivalent_wavevectors": 6, "frequency_cm-1": 42, "speed_km_per_s": 7.5, "lifetime_ps": 500, "percent_of_heat": 8.7}, {"branch": 1, "at": "q = (2/11, 1/11, 0)", "equivalent_wavevectors": 24, "frequency_cm-1": 54, "speed_km_per_s": 4.5, "lifetime_ps": 200, "percent_of_heat": 3.4}, {"branch": 2, "at": "q = (1/11, 1/11, 0)", "equivalent_wavevectors": 12, "frequency_cm-1": 41, "speed_km_per_s": 5.2, "lifetime_ps": 210, "percent_of_heat": 2.9}, {"branch": 1, "at": "q = (2/11, 1/11, 1/11)", "equivalent_wavevectors": 24, "frequency_cm-1": 59, "speed_km_per_s": 4.4, "lifetime_ps": 180, "percent_of_heat": 2.8}, {"branch": 3, "at": "q = (1/11, 1/11, 0)", "equivalent_wavevectors": 12, "frequency_cm-1": 64, "speed_km_per_s": 7.6, "lifetime_ps": 89, "percent_of_heat": 2.7}, {"branch": 1, "at": "q = (1/11, 0, 0)", "equivalent_wavevectors": 6, "frequency_cm-1": 29, "speed_km_per_s": 5.1, "lifetime_ps": 340, "percent_of_heat": 2.7}, {"branch": 2, "at": "q = (1/11, 0, 0)", "equivalent_wavevectors": 6, "frequency_cm-1": 29, "speed_km_per_s": 5.1, "lifetime_ps": 340, "percent_of_heat": 2.7}], "heat_capacity_weighted_anharmonic_linewidth_percent_of_frequency": 0.3, "cubic_forces_at_classical_thermal_displacements_percent_of_harmonic": 14, "four_phonon_percent_of_heat_carrying_phonons_scattering": 5, "tunnelling_percent_of_conductivity": 0}, "ground_state": {"method": "r²SCAN", "program": "dft", "energy_above_hull_meV_per_atom": 4, "magnetic_order": "none"}, "notes_on_the_results": {"notes": ["The conductivity would be 6% higher without four-phonon scattering, and 2% lower in the relaxation-time approximation.", "Our own correction for the longest sound waves, which phono3py's mesh samples poorly, gives 13% of the conductivity.", "A separate calculation of its harmonic spectrum, by frozen waves, found no imaginary mode at its own wavevectors.", "The remaining notes are on the crystal's structure and ground state.", "At its size, the gap in r²SCAN is typically 20 to 40% too narrow, by our tests, and can be under half the real one."]}, "run_times": {"this_property": ["Drawing of randomly displaced supercells: 1 s on 4 vCPUs (Intel Xeon).", "r²SCAN single point, 35 runs: from 5 s (40 atoms, 12 k-points) to 16 s (40 atoms, 9 k-points) on 16 vCPUs, summing to 4.8 min.", "r²SCAN single point, 47 runs: from 7 s (24 atoms, 18 k-points) to 38 s (32 atoms, 12 k-points) on 4 vCPUs, summing to 12 min.", "r²SCAN DFPT permittivity and Born charges with their ground state (8 atoms, 256 k-points, 256-point k-mesh for the density and further k-points of its own for the field's response): 35 s on 16 vCPUs (Intel Xeon).", "phono3py and FourPhonon, phonon Boltzmann transport with three-phonon scattering and randomly sampled four-phonon processes, after a fit of force constants to given forces (8 atoms, 1,331 three-phonon q-points): 64 s on 16 vCPUs (Intel Xeon).", "Together these used 2.6 vCPU-hours."]}}